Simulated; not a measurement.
{"subject": "Diffusion of one Mo adatom at a close-packed step of Al(100)", "series": ["Adatoms at a close-packed step of Al(100), in which the adatom changes", "Mo adatoms at a close-packed step of metals' fcc (100) faces, in which the substrate's metal changes"], "substrate": "The cell has Al₈₀ and one adatom, in 11.28 × 12.93 Å at 84°, and is 23.8 Å high. It was cut from the fcc crystal (a = 3.990 Å in r²SCAN+rVV10), with close-packed rows along x, and its lowest 40 atoms are held. The slab is the vicinal (9 1 1) face, whose straight steps have no kinks and lie only four or five rows apart. The clean slab was relaxed in each semilocal method, also from one random shake, which found nothing lower by over 0.02 eV. No other reconstruction was tried, whatever the real face does.", "method": {"r²SCAN+rVV10": "Plane-wave PAW in the DFT code, with a cutoff of 450 eV (the middle of a smooth one), 3 × 3 k-points centred on Γ, Gaussian smearing of 0.15 eV extrapolated to zero, and a dipole correction. Spin is collinear, with a free moment. Each site and saddle is converged to 0.03 eV/Å on DFT's own forces, and each saddle's DFT curvature along its path is negative or nearly zero, unless a doubt says otherwise. Forces had an SCF tolerance of 1e-6 eV an atom, which is looser than the default. Each energy had the default, and the program's search for lower electronic states.", "PBEsol": "Converged in the same way at its own lattice constant (+0.6%), with a cutoff of 420 eV. r²SCAN+rVV10's points didn't give its barriers, so it had a search of its own, from those paths.", "RPBE": "Converged in the same way at its own lattice constant (+1.9%), with a cutoff of 420 eV. r²SCAN+rVV10's points didn't give its barriers, so it had a search of its own, from those paths.", "search": "The learned potential PET-MAD-S v1.6.0 and then PET-OMat-S v1.0.0, corrected to this case's 41 r²SCAN+rVV10 points, proposed the structures. From 20 unlike places it found 4 sites and traced 4 paths between sites, and 1 exchange with one surface atom, of which DFT followed the lowest if it came within about 0.6 eV of the hops. Every energy here is DFT's, but which sites a saddle joins, and the stability of each point in other directions, rest on that corrected potential.", "left_out": "The energies have no zero-point or thermal part, and no spin–orbit coupling. The cell is neutral, and the surface has no defects but those named."}, "known_errors": ["Against 5 measured barriers along steps, r²SCAN+rVV10's median error is 35% (0.27 eV), and against 10 measured Ehrlich–Schwoebel barriers it is 0.15 eV (120% of their mean size), with 0.68 eV the worst. PBEsol's are 39% and 136%, and RPBE's 30% and 98%. Always guessing the median measured value would err by 18% and 0.05 eV (44%), so both miss our marks. It was noticed afterwards that one measured descent probably counts from a trap at the step's brink. Counted so, r²SCAN+rVV10's median error falls to 0.10 eV (85%), which still misses. Real steps have kinks, at which descent can be easier. On flat faces, mostly of metals, r²SCAN+rVV10's barriers have a median error of 26% against 87 measurements, which misses our mark of 20%.", "Against 26 measured adsorption energies of metal atoms, nearly all on metals, r²SCAN+rVV10's median error is 26% (0.53 eV; always guessing the measured median gives 15%), and it binds too strongly in 21. That misses our mark of 10%.", "A harder search from other starts, begun on another potential, was made for 7 random cases of this sort (1 slower one had not ended, and may do worse). It changed none of 27 barriers by over 0.03 eV, and 1 more had a value in only one of the searches. Rearranged structures are only met by chance, and it met one over 0.1 eV below the usual search's lowest in none of those cases.", "In 4 random cases at steps, one more layer with a finer k-mesh and more vacuum changed barriers by a mean of 0.02 eV (4% of their mean size) and at most 0.05 eV, and adsorption energies by a mean of 0.01 eV (1% or less of their mean size) and at most 0.01 eV. It changed one case's Ehrlich–Schwoebel barriers by more, from +0.09 to -0.06 eV by a hop, and from -0.07 to -0.16 by exchange. Wider terraces weren't tried. "], "meanings": "An adsorption energy is from the clean slab and the free atom, and is negative where the atom binds. The terrace's hop runs along the step, between the first and second rows behind the edge's own. A barrier for descending counts from the lowest site at the brink, or from the terrace's if the brink has none. An Ehrlich–Schwoebel barrier is the descent's saddle less that of the terrace's hop. In an exchange the adatom takes the place of an atom of the edge, and pushes it out to the step's foot. Exchange on the terrace and along the foot isn't covered, though on some (100) faces it is the terrace's easier move.", "doubts": ["Some of these results are doubtful; see the notes after them."], "energies_eV": {"barrier for hopping along the step's foot": {"r²SCAN+rVV10": 0.44, "PBEsol": 0.373, "RPBE": 0.339}, "barrier for descending by a hop": {"r²SCAN+rVV10": 1.505, "PBEsol": 2.295, "RPBE": 1.716}, "barrier for descending by exchange": {"r²SCAN+rVV10": 0.053, "PBEsol": 0.014, "RPBE": 0.022}, "adsorption energy at the step's foot": {"r²SCAN+rVV10": -3.886, "PBEsol": -5.009, "RPBE": -3.831}}, "not_found": ["r²SCAN+rVV10 has no barrier for hopping on the terrace, as its search found no stable site or no path for that.", "PBEsol has no barrier for hopping on the terrace, as its search found no stable site or no path for that.", "RPBE has no barrier for hopping on the terrace, as its search found no stable site or no path for that.", "The adsorption energy in the rearranged structure isn't given in r²SCAN+rVV10, as a structure that it uses has a whole endless row of the surface slid along, which only so small a cell allows."], "agreement_between_methods": ["The barrier for hopping along the step's foot spans 0.101 eV among these 3 methods, or 26% of their mean size.", "The adsorption energy at the step's foot spans 1.178 eV among these 3 methods, or 28% of their mean size.", "Of descent by a hop and descent by exchange, descent by exchange is lower in r²SCAN+rVV10, PBEsol and RPBE.", "They agree on the sign of each energy that more than one of them gives."], "sites_and_saddles_in_r²SCAN+rVV10": {"site at the brink": {"nearest_neighbours_A": "2 Al at 2.51, 1 Al at 2.52, 1 Al at 2.53, 1 Al at 2.98", "distance_beyond_the_edge's_row_A": -1.3, "height_over_the_edge's_row_A": 1.25, "most_displaced_atom_of_the_slab": "Al, by 0.29 Å", "adatom's_Hirshfeld_moment_muB": 1.98, "cell's_moment_muB": 1.85, "change_in_the_work_function_eV": -0.24, "atoms_around_the_adatom_A": "Mo 0.00 0.00 0.00; Al 1.58 1.68 -1.00; Al -1.57 1.68 -1.01; Al -1.57 -1.39 -1.41; Al 1.58 -1.38 -1.41; Al 0.01 0.42 -2.95"}, "saddle of the descent by a hop": {"nearest_neighbours_A": "2 Al at 2.62", "distance_beyond_the_edge's_row_A": 0.79, "height_over_the_edge's_row_A": 1.94, "most_displaced_atom_of_the_slab": "Al, by 0.14 Å", "adatom's_Hirshfeld_moment_muB": 4.31, "cell's_moment_muB": 4.5, "change_in_the_work_function_eV": -0.55, "adatom's_rough_share_of_the_motion_along_the_path": 0.94, "atoms_around_the_adatom_A": "Mo 0.00 0.00 0.00; Al 1.54 -0.46 -2.07; Al -1.54 -0.46 -2.07; Al 0.00 1.34 -3.62; Al -1.41 -3.22 -2.44; Al 1.40 -3.22 -2.45"}, "saddle of the descent by exchange": {"nearest_neighbours_A": "1 Al at 2.48, 1 Al at 2.50, 1 Al at 2.51, 1 Al at 2.54, 1 Al at 2.67", "distance_beyond_the_edge's_row_A": -1.23, "height_over_the_edge's_row_A": 0.9, "most_displaced_atom_of_the_slab": "Al, by 0.70 Å", "adatom's_Hirshfeld_moment_muB": 1.64, "cell's_moment_muB": 1.47, "change_in_the_work_function_eV": -0.14, "adatom's_rough_share_of_the_motion_along_the_path": 0.38, "atoms_around_the_adatom_A": "Mo 0.00 0.00 0.00; Al -1.30 2.02 -0.60; Al -1.35 -1.80 -1.09; Al 1.92 1.49 -0.65; Al 1.82 -1.45 -1.03; Al 0.25 0.33 -2.64; Al -2.52 0.37 -2.79; Al 0.33 3.24 -2.39; Al 0.29 -2.45 -3.34"}, "site at the step's foot": {"nearest_neighbours_A": "1 Al at 2.53, 1 Al at 2.54, 2 Al at 2.63, 1 Al at 2.65", "distance_beyond_the_edge's_row_A": 2.75, "height_over_the_edge's_row_A": -0.33, "most_displaced_atom_of_the_slab": "Al, by 0.13 Å", "adatom's_Hirshfeld_moment_muB": 1.77, "cell's_moment_muB": 2.04, "change_in_the_work_function_eV": -0.13, "atoms_around_the_adatom_A": "Mo 0.00 0.00 0.00; Al -1.50 -0.97 -1.80; Al 1.50 -0.97 -1.80; Al -1.42 1.82 -1.26; Al 1.43 1.82 -1.25; Al 0.00 -2.65 -0.10; Al 0.00 0.77 -3.55; Al -2.85 -2.72 -0.10; Al 2.85 -2.72 -0.10"}, "saddle along the step's foot": {"nearest_neighbours_A": "1 Al at 2.42, 2 Al at 2.63, 1 Al at 2.70", "distance_beyond_the_edge's_row_A": 2.26, "height_over_the_edge's_row_A": -0.07, "most_displaced_atom_of_the_slab": "Al, by 0.48 Å", "adatom's_Hirshfeld_moment_muB": 1.97, "cell's_moment_muB": 1.88, "change_in_the_work_function_eV": -0.14, "adatom's_rough_share_of_the_motion_along_the_path": 0.56, "atoms_around_the_adatom_A": "Mo 0.00 0.00 0.00; Al 0.01 -0.51 -2.36; Al 1.42 -2.20 -0.20; Al -1.41 -2.21 -0.20; Al 0.02 2.23 -1.53; Al -2.68 -0.30 -1.66; Al 2.70 -0.28 -1.65; Al -2.80 2.41 -1.49; Al 2.84 2.43 -1.49; Al 0.01 -3.27 -2.51"}, "rearranged structure": {"nearest_neighbours_A": "1 Al at 2.61, 1 Al at 2.62, 1 Al at 2.64, 1 Al at 2.74, 1 Al at 2.75, 2 Al at 2.80, 1 Al at 2.81, 1 Al at 2.82, 1 Al at 3.00", "distance_beyond_the_edge's_row_A": -3.04, "height_over_the_edge's_row_A": -0.15, "most_displaced_atom_of_the_slab": "Al, by 2.36 Å, with its neighbours 1 Al at 2.57, 1 Al at 2.61, 1 Mo at 2.62, 1 Al at 2.65 Å", "adatom's_Hirshfeld_moment_muB": 0.0, "change_in_the_work_function_eV": -0.11, "atoms_around_the_adatom_A": "Mo 0.00 0.00 0.00; Al -1.37 -0.78 -2.09; Al -1.32 1.28 1.87; Al 1.42 -0.78 -2.09; Al -1.36 1.90 -1.43; Al 2.74 0.09 0.24; Al 1.41 -2.41 0.10; Al -1.32 -2.47 0.06; Al -2.80 -0.06 0.19; Al 1.42 1.89 -1.54; Al 0.22 2.92 0.63; Al 0.02 0.98 -3.77"}}, "clean_surface": {"work_function_eV": {"r²SCAN+rVV10": 4.39, "PBEsol": 4.31, "RPBE": 4.2}}, "free_atom": {"moment_muB": {"r²SCAN+rVV10": 6.0, "PBEsol": 6.0, "RPBE": 6.0}}, "notes_on_the_results": {"doubts": ["r²SCAN+rVV10 converged on a lower minimum than the one given, which the search's last paths don't include, so it may have missed a lower site.", "RPBE converged on a lower minimum than the one given, which the search's last paths don't include, so it may have missed a lower site.", "The search met a structure in which the atom has gone beneath the surface, or displaced or reacted with its atoms, and which is 1.30 eV lower in r²SCAN+rVV10, 1.22 eV lower in PBEsol and 1.08 eV lower in RPBE. So any barriers are those of a metastable adatom, and the barrier to that structure, which wasn't calculated, may be lower.", "In r²SCAN+rVV10 and RPBE a path between sites leads down into a rearranged structure, on the corrected potential. It wasn't counted as a hop, so the atom may well sink or react before it hops, and no rates are given.", "The separate search in RPBE gave a lower barrier for hopping along the step's foot. Its saddle isn't quite r²SCAN+rVV10's, so the difference may be a missed path's, and not the functional's.", "At the rearranged structure an atom far from the adatom has moved by 1.4 Å, so its energy probably depends on the cell's size.", "The methods give the adatom unlike spins at its lowest site, with 1.8 μB in r²SCAN+rVV10, 0.0 μB in PBEsol and 0.0 μB in RPBE."]}, "run_times": ["r²SCAN+rVV10 relaxation of a bulk metal in the DFT code (1 atoms): 7 s on 8 vCPUs (AMD EPYC).", "r²SCAN+rVV10 relaxation of a clean slab (80 atoms): 227 s on 16 vCPUs (Intel Xeon 6975P-C).", "search for sites and paths on the learned potential PET-MAD-S v1.6.0 (81 atoms): 1,017 s on 8 vCPUs (AMD EPYC).", "r²SCAN+rVV10 single points that steer the search in the DFT code, 10 runs (81 atoms): 84 to 472 s each on 16 vCPUs (AMD EPYC, AMD EPYC 9755, Intel Xeon, Intel Xeon Platinum 8488C).", "search for sites and paths on the learned potential PET-OMat-S v1.0.0, corrected to the DFT points so far, 11 runs (81 atoms): 155 to 1,451 s each on 8 vCPUs (AMD EPYC, Intel Xeon).", "r²SCAN+rVV10 points that settle a minimum, and its search for lower states, in the DFT code, 5 runs (81 atoms): 157 to 469 s each on 16 vCPUs (AMD EPYC, Intel Xeon).", "r²SCAN+rVV10 points that settle a saddle, and its search for lower states, in the DFT code, 4 runs (81 atoms): 254 to 502 s each on 16 vCPUs (AMD EPYC, Intel Xeon).", "r²SCAN+rVV10 single point of a clean slab, with the search for lower states, in the DFT code (80 atoms): 194 s on 16 vCPUs (Intel Xeon).", "r²SCAN+rVV10 states of a free atom in the DFT code (1 atoms): 25 s on 8 vCPUs (AMD EPYC).", "r²SCAN+rVV10 single points for the adatom's vibrations in the DFT code, 4 runs (81 atoms): 257 to 476 s each on 16 vCPUs (AMD EPYC, AMD EPYC 9755, Intel Xeon, Intel Xeon 6975P-C).", "PBEsol relaxation of a bulk metal in the DFT code (1 atoms): 5 s on 8 vCPUs (AMD EPYC).", "PBEsol relaxation of a clean slab, 2 runs (80 atoms): 22 to 77 s each on 16 vCPUs (Intel Xeon).", "PBEsol single point of a clean slab, with the search for lower states, in the DFT code (80 atoms): 128 s on 16 vCPUs (Intel Xeon).", "PBEsol states of a free atom in the DFT code (1 atoms): 10 s on 8 vCPUs (AMD EPYC).", "PBEsol points that settle a minimum, and its search for lower states, in the DFT code, 3 runs (81 atoms): 352 to 561 s each on 16 vCPUs (Intel Xeon).", "PBEsol points that settle a saddle, and its search for lower states, in the DFT code, 6 runs (81 atoms): 196 to 495 s each on 16 vCPUs (AMD EPYC, Intel Xeon).", "PBEsol single points that steer the search in the DFT code, 3 runs (81 atoms): 128 to 162 s each on 16 vCPUs (AMD EPYC 9755, Intel Xeon 6975P-C).", "RPBE relaxation of a bulk metal in the DFT code (1 atoms): 6 s on 8 vCPUs (AMD EPYC).", "RPBE relaxation of a clean slab, 2 runs (80 atoms): 27 to 114 s each on 16 vCPUs (Intel Xeon, Intel Xeon 6975P-C).", "RPBE single point of a clean slab, with the search for lower states, in the DFT code (80 atoms): 258 s on 16 vCPUs (AMD EPYC 9755).", "RPBE states of a free atom in the DFT code (1 atoms): 9 s on 8 vCPUs (AMD EPYC).", "RPBE points that settle a minimum, and its search for lower states, in the DFT code, 5 runs (81 atoms): 110 to 821 s each on 16 vCPUs (AMD EPYC, Intel Xeon).", "RPBE points that settle a saddle, and its search for lower states, in the DFT code, 7 runs (81 atoms): 142 to 378 s each on 16 vCPUs (AMD EPYC, Intel Xeon).", "RPBE single points that steer the search in the DFT code, 6 runs (81 atoms): 43 to 155 s each on 16 vCPUs (AMD EPYC, AMD EPYC 9755)."]}